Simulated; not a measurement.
{"formula": "Bi4Ge3O12", "space_group": "I-43d", "property": "thermal expansion", "method": {"name": "the quasi-harmonic approximation to first order (Grüneisen's relation), by finite displacements in r²SCAN", "program": "The DFT code for the forces and stresses, with our own scripts for the phonons and their sums", "known_error": "In our test of r²SCAN on 31 insulators without moments, mostly simple and all bonded in three dimensions, the mean coefficient near 300 K was typically 9% from the measured one, and nine in ten were within 20%."}, "notes": ["The phonons are frozen waves at one special wavevector, in a supercell of 76 atoms, with the crystal pulled and pushed by up to 0.8%.", "The modes and the stiffness are kept as at 0 K, so above 300 K a real crystal's coefficient usually rises further than these do.", "The full quasi-harmonic approximation, which lets the crystal soften as it swells and here, as a simplification, takes each frequency as a straight line in the strain, tends to overshoot in insulators.", "In our test, a finer set of wavevectors typically moved the Grüneisen parameter of a group of modes by under 0.1, but by up to 0.4, and its mean frequency by up to 6%.", "The listed modes are at the volume of 0 K, and their Grüneisen parameters are for pressure from all sides. A single mode's is less sure than a group's, above all at a low frequency.", "Left out are defects, melting and other changes of phase, and any anharmonicity beyond the modes' shift with strain.", "A mean coefficient is over the directions, and at one temperature unless a range is named. The bulk moduli are Reuss's bound. Those at 0 and 300 K are the static lattice's at those temperatures' volumes, so they have only the softening that comes from swelling. The modes are grouped by frequency, and their Grüneisen parameters are weighted by heat capacity. Those, the thermal pressures and any compliances are at the volume of 0 K with zero-point motion, and the mean coefficient is the thermal pressure over three times the modulus there.", "The vibrations are calculated without spin–orbit coupling, which can shift them with such heavy atoms.", "The remaining notes are on the crystal's structure and ground state.", "With spin–orbit coupling a gap in r²SCAN is usually too narrow, so it needn't be nearer the real one than the gap without."], "caution": "The crystal's structure or ground state is in some doubt; see the notes after the results.", "values": {"mean_linear_expansion_at_300_K_1e-6_per_K": 7.1, "mean_linear_expansion_by_temperature_1e-6_per_K": {"100 K": 4.3, "200 K": 6.2, "300 K": 7.1, "400 K": 7.6, "500 K": 7.9, "700 K": 8.2, "1000 K": 8.4, "1300 K": 8.5}, "mean_linear_expansion_from_300_to_1000_K_1e-6_per_K": 8.1, "fully_quasi_harmonic_expansion_at_300_K_1e-6_per_K": 7.4, "mean_gruneisen_parameter_at_300_K": 0.57, "mean_frequency_by_third_of_the_modes_cm-1": {"lowest": 99, "middle": 269, "highest": 635}, "gruneisen_parameter_by_third_of_the_modes": {"lowest": 0.7, "middle": 0.5, "highest": 0.5}, "part_of_mean_expansion_by_third_of_the_modes_1e-6_per_K": {"lowest": 3.7, "middle": 2.2, "highest": 1.2}, "thermal_pressure_at_300_K_MPa_per_K": 1.2, "zero_point_swelling_percent_of_volume": 0.51, "volume_at_300_K_Å3_per_atom": 15.57, "density_at_300_K_g_per_cm3": 6.99, "static_bulk_modulus_GPa": 58, "bulk_modulus_at_0_K_GPa": 56, "bulk_modulus_at_300_K_GPa": 54, "heat_capacity_at_constant_pressure_at_300_K_J_per_K_mol_atoms": 19.6, "specific_heat_at_300_K_J_per_g_K": 0.298, "calculated_wavevectors": [{"at": "N", "modes_as_cm-1_and_gruneisen_parameter": [[44, 1.6], [44, 1.6], [50, 0.5], [50, 0.5], [53, 0.8], [53, 0.8], [58, 1.6], [58, 1.6], [62, 0.8], [62, 0.8], [67, 0.0], [67, 0.0], [76, 0.8], [76, 0.8], [86, 0.8], [86, 0.8], [92, 1.0], [92, 1.0], [99, 0.4], [99, 0.4], [104, 0.6], [104, 0.6], [115, 0.1], [115, 0.1], [118, 0.8], [118, 0.8], [131, 1.0], [131, 1.0], [134, 0.4], [134, 0.4], [141, 0.3], [141, 0.3], [142, 0.7], [142, 0.7], [153, 0.8], [153, 0.8], [158, 0.8], [158, 0.8], [169, 0.9], [169, 0.9], [180, 1.03], [180, 1.03], [197, 0.69], [197, 0.69], [215, 0.5], [215, 0.5], [220, 0.6], [220, 0.6], [225, 0.59], [225, 0.59], [231, -0.01], [231, -0.01], [240, 0.78], [240, 0.78], [243, -0.33], [243, -0.33], [254, 0.32], [254, 0.32], [260, 0.71], [260, 0.71], [269, 0.6], [269, 0.6], [280, 0.55], [280, 0.55], [285, 0.43], [285, 0.43], [354, 0.22], [354, 0.22], [364, 0.48], [364, 0.48], [369, 0.31], [369, 0.31], [372, 0.37], [372, 0.37], [388, 0.38], [388, 0.38], [394, 0.52], [394, 0.52], [403, 0.31], [403, 0.31], [410, 0.36], [410, 0.36], [414, 0.36], [414, 0.36], [441, 0.66], [441, 0.66], [443, 0.65], [443, 0.65], [446, 0.73], [446, 0.73], [700, 0.38], [700, 0.38], [703, 0.4], [703, 0.4], [717, 0.45], [717, 0.45], [724, 0.46], [724, 0.46], [736, 0.56], [736, 0.56], [758, 0.39], [758, 0.39], [770, 0.41], [770, 0.41], [786, 0.38], [786, 0.38], [794, 0.29], [794, 0.29], [806, 0.25], [806, 0.25], [810, 0.25], [810, 0.25], [813, 0.27], [813, 0.27]]}]}, "measured": ["Measured: Grüneisen parameter 1.18 (298 K).", "Measured: density 7.1 g/cm³ (single crystal).", "Measured: density 7.12 g/cm³.", "Measured: heat capacity 374 J/(mol K) (eulytine, single crystal, 300 K).", "Measured: linear thermal expansion coefficient 7.15 10⁻⁶/K (eulytine, single crystal).", "Measured: linear thermal expansion coefficient 7 10⁻⁶/K.", "Measured: volume 15.22 Å³/atom (diffraction).", "Measured: volume 15.34 Å³/atom (diffraction)."], "structure": {"cell": {"a": 10.543}, "sites": [["Bi", "16c", 0.0865, 0.0865, 0.0865], ["Ge", "12a", 0.375, 0, 0.25], ["O", "48e", 0.0383, 0.1237, 0.6804]], "relaxed_in": "r²SCAN", "starting_structure": "a measured one from the Crystallography Open Database"}, "ground_state": {"method": "r²SCAN", "program": "dft", "energy_above_hull_meV_per_atom": 0, "magnetic_order": "none"}, "notes_on_the_results": {"notes": ["The wavevectors were chosen by the learned potentials PET-OMAD and PET-MAD, which give 7.2 and 8.2 × 10⁻⁶/K for the mean coefficient at 300 K, on structures that the potentials relaxed and DFT didn't. In our tests on smaller cells such a set typically missed a denser one's mean coefficient by 1%, and one time in ten by 4%.", "Modes with a negative Grüneisen parameter cancel 1% of what the rest adds to the mean coefficient.", "In DFT the crystal has no imaginary mode at the wavevectors that were calculated for these numbers, near the volume that zero-point motion gives it. It is stable throughout the zone in the learned potentials PET-OMAD, PET-MAD and PET-OMat, on structures that the potentials relaxed and DFT didn't.", "A separate calculation of its harmonic spectrum, by frozen waves, found no imaginary mode at its own wavevectors.", "The remaining notes are on the crystal's structure and ground state.", "The ground state's band edges weren't searched for again with spin–orbit coupling, so its gap with that may be too wide.", "Without spin–orbit coupling, a wide gap in r²SCAN of an oxide of Bi is typically within about 10% of the measured edge of absorption."]}, "run_times": {"this_property": ["The learned potential PET-OMAD, relaxation, and quasi-harmonic phonons in supercells (38-atom unit cell): 2.2 min on 16 vCPUs (AMD EPYC).", "The learned potential PET-MAD, relaxation, and quasi-harmonic phonons in supercells (38-atom unit cell): 2.9 min on 16 vCPUs (AMD EPYC).", "The learned potential PET-OMat, relaxation, and quasi-harmonic phonons in supercells (38-atom unit cell): 2.2 min on 16 vCPUs (AMD EPYC).", "r²SCAN single point, 14 runs (38 atoms, 4×4×4 k-mesh): 27 to 39 s each on 4 vCPUs (AMD EPYC), summing to 6.9 min.", "r²SCAN single point, 58 runs (76 atoms, 12 k-points): 40 to 69 s each on 16 vCPUs (AMD EPYC), summing to 52 min.", "Together these used 16 vCPU-hours."]}}